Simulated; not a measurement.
{"property": "core-level binding energies and their shifts (XPS)", "surface": "hydroxylated monoclinic HfO₂(-111), with 2.3 terminal OH and 2.3 bridging OH per nm²", "species": "Hf(NEtMe)4 (tetrakis(ethylmethylamido)hafnium), adsorbed whole. Its Hf is bonded to 2 O of the surface; 2 of its N are each bonded to 1 Hf of the surface. It accepts 1 hydrogen bond.", "structure_from": "r²SCAN+rVV10 in our DFT code relaxed it, after a search with a learned potential. It's the lowest structure found in which the adsorbate stays whole, and its reactions, which may lead lower, weren't searched for. In that functional it lies at -2.51 eV from the clean slab and the free adsorbate.", "series": ["Core levels after adsorption of compounds of Hf on hydroxylated monoclinic HfO₂(-111), with 2.3 terminal OH and 2.3 bridging OH per nm², changing the ligands", "Core levels after adsorption of Hf(NEtMe)4 on hydroxylated crystalline oxides, changing the oxide", "Core levels after adsorption of Hf(NEtMe)4 on the metals, nitrides and oxides that meet in selective deposition, changing the surface", "Core levels after adsorption of Hf(NEtMe)4 on monoclinic HfO₂(-111), changing how the surface is ended"], "slab": "The slab was cut from the bulk crystal, with 3 trilayers, of which the lowest is held. Water was split on it, at places that were sought with the learned potential PET-MAD and ranked in r²SCAN+rVV10. Its back has the same ending, which is held too. Here its cell has 44 H, 78 O, 37 Hf, 12 C and 4 N in all, on 1.31 nm², which makes 0.76 of the added species per nm². A terminal OH can lean over to bridge two Hf at almost no change of energy, so an adsorbate can move it. On the like face of ZrO₂ every OH is bridging.", "definition": "A binding energy is the energy that takes one electron out of that atom's core shell, with the other electrons relaxed and the nuclei held, as in the main line of an X-ray photoelectron spectrum (XPS). It counts from the clean face's vacuum level, with the substrate's own lines held where they are on the clean face, as spectra are aligned in practice. A measured spectrum counts from the sample's Fermi level, and so lies several eV lower, so it's the distances between the lines here, the substrate's included, that compare with one. A shift is this line less the other, so that a positive one is a higher binding energy. Its initial-state part is the change in the depth of the shell's Kohn–Sham level without a hole, and its final-state part is the rest, which is negative where the hole is better screened. Satellites, multiplets and vibrations are left out.", "method": "Plane-wave PAW DFT in VASP 6.6.1, in r²SCAN, HSE06 and PBEsol, all on that one structure, with a cutoff of 450 eV, real-space projectors, Gaussian smearing of 0.05 eV, the Γ point, and the Coulomb kernel cut off across the vacuum. The PAW files are H, O, Hf_sv_GW, C and N_GW. Each energy is the difference of two self-consistent total energies, with and without the hole (ΔSCF). The hole is spherical and has no spin, and the rest of the core is frozen. The runs have no spin. The electron leaves the slab. Our own classical correction turns the thin slab, with a hole in every cell, into a thick solid with one hole. It treats the hole as a charge in a layered dielectric (after Komsa and Pasquarello, Phys. Rev. Lett. 110, 095505, 2013), whose permittivity is the slab's own answer to a field in r²SCAN. With a hole the bands' fillings are held, with few or no empty bands, so VASP's warnings of too few bands and of their order are expected. The energy is minimised until a step gains under 3 meV, or for at most 16 steps (twice, if those still gain over 30), in PBEsol from the ground state's orbitals, and then in each other functional from the last one's. That aims at the state which grows out of the ground state, though where the hole pulls an empty level down, electrons can drift into it. Charges are Bader's, from critic2, and count the hole's own. They're only a rough guide to a shift, since a hole makes its atom's basin swell, and the border between two atoms of one element moves easily. So a species' gain of Bader electrons overstates what the hole draws from the slab, most of all where its atom is bonded to the surface. A bond here is a distance within about 0.4 Å of the sum of two covalent radii.", "scale": "The calculation gives only differences, so each functional is made to match one measured line of each element, which no shift depends on: Hf 4f7/2 at 14.2 eV from the Fermi level in hafnium (as given by the X-Ray Data Booklet), with HSE06 made to match r²SCAN on HfCl4 gas instead; N 1s at 405.52 eV in NH3 gas (as given by Jana and Herbert, 2023); C 1s at 290.84 eV in CH4 gas (as given by Wang and Chong, 2025); O 1s at 539.9 eV in H2O gas (as given by Ozaki et al., 2016). ", "known_errors": "Our lab check was on OH, water and small molecules on oxides, half of them on TiO₂. r²SCAN missed 14 measured shifts between two lines of one element in one sample by 0.30 eV on average, or 11% of their mean size (HSE06 by 0.31 eV and PBEsol by 0.29 eV), and by 1.1 at most, and had the right sign in 14 of the 14 of 0.2 eV or more. It missed 4 distances between lines of unlike elements by 0.34 eV on average, or 0.16% (HSE06 by 0.26 eV and PBEsol by 0.53 eV), and by 0.5 at most. That met our own marks. It had no case like this one, with such a species on this sort of substrate, so these values' errors may be larger. A transition metal's own line in a compound is less sure: r²SCAN missed 6 measured shifts of Ti, Cr, Fe and Co between gases by 0.45 eV on average, or 18% (HSE06 by 0.30 eV). The scale of Hf is set in a metallic crystal, and carries over to other materials less well. On such scales r²SCAN's binding energies of gases were off from measurements by -0.1 to +0.1 eV for Sn, -1.2 to -0.3 eV for Ti, -1.1 to -0.3 eV for Cr, +0.3 to +0.4 eV for Fe and +0.2 to +0.9 eV for Co (at most 0.3%), and no other element was tested. A distance between such a line and another element's has that error too, and shifts between like compounds should be surer. On the molecules by which we chose the PAW files, r²SCAN's shifts differed on average from those of all-electron PySCF, whose whole core relaxes, by 0.04 eV for Hf (2%; 3 molecules; 0.25 eV in the final-state part alone), 0.04 eV for N (1%; 8 molecules; 0.02 eV in the final-state part alone), 0.05 eV for C (1%; 10 molecules; 0.03 eV in the final-state part alone) and 0.03 eV for O (2%; 8 molecules; 0.05 eV in the final-state part alone). In tests on a few insulators and semiconductors, a line moved by 0.03 eV on average and 0.16 at most with the holes twice as far apart, at the same coverage (21 holes, in PBEsol); by 0.03 eV on average and 0.10 at most with a thicker slab (9 holes, in PBEsol); by 0.01 eV on average and 0.08 at most with a finer k-mesh (15 holes, in PBEsol); by 0.03 eV on average and 0.13 at most with a cutoff of 600 eV and exact projectors (9 holes, in r²SCAN). Between our thin slabs of one compound, the distance of the substrate's own lines from each other varies by up to about 0.4 eV (0.7 in SrTiO₃). No shift of a surface species from a free molecule was checked against measurements, and such a one also has the error of the face's vacuum level. The lines are for this coverage, and include the field of the species in the other cells. In three PBEsol tests outside metals, a quarter of the coverage moved a line by 0.14 to 0.37 eV, or 14 to 27% of the species' change to the vacuum level. A line also depends on its structure: bonds 0.02 Å shorter moved one molecule's Hf 4f by 0.22 eV.", "substrate": {"about": "Its own lines are of a hole on one atom near the clean slab's middle, which is only 5 Å under its outermost atoms, moved by their initial-state shifts to the mean of that element's atoms there.", "binding_energy_eV": {"Hf 4f7/2": {"r²SCAN": 21.33, "HSE06": 21.31, "PBEsol": 20.97}, "O 1s": {"r²SCAN": 535.2, "HSE06": 535.2, "PBEsol": 535.35}}, "standard_deviation_of_those_atoms'_levels_in_r²SCAN_eV": {"Hf": 0.05, "O": 0.21}, "electronic_permittivity_in_the_slab's_middle_in_r²SCAN": 4.5, "change_of_the_vacuum_level_from_the_clean_face's_in_r²SCAN_eV": -0.58}, "lines": [{"line": "Hf 4f7/2", "atom": "Hf1", "which_is": "Hf in Hf(NEtMe)4, bonded to 4 N and C, and to 2 O of the surface", "atoms_like_it_with_itself": 1, "bond_lengths_ang": {"N": [2.11, 2.17, 2.26, 2.37], "C": [2.65], "surface O": [2.15, 2.28]}, "height_over_the_clean_face's_outermost_heavy_atom_ang": 1.1, "binding_energy_eV": {"r²SCAN": 20.92, "HSE06": 20.93, "PBEsol": 20.56}, "shifts": [{"from": "the substrate's own line", "eV": {"r²SCAN": -0.41, "HSE06": -0.38, "PBEsol": -0.42}, "initial-state_part_in_r²SCAN_eV": -0.2, "final-state_part_in_r²SCAN_eV": -0.21}, {"from": "free Hf(NEtMe)4's Hf bonded to 4 N", "eV": {"r²SCAN": 0.78, "HSE06": 0.8, "PBEsol": 0.7}, "initial-state_part_in_r²SCAN_eV": 1.81, "final-state_part_in_r²SCAN_eV": -1.03}], "in_r²SCAN": {"bader_charge_without_and_with_the_hole_e": [2.47, 2.45], "species'_gain_of_bader_electrons_with_the_hole": 0.28, "correction_for_the_hole's_images_already_included_eV": 2.85}}, {"line": "N 1s", "atom": "N2", "which_is": "N in Hf(NEtMe)4, bonded to 2 C and Hf, and to Hf of the surface", "atoms_like_it_with_itself": 2, "bond_lengths_ang": {"C": [1.48, 1.49], "Hf": [2.37], "surface Hf": [2.38]}, "height_over_the_clean_face's_outermost_heavy_atom_ang": 0.9, "binding_energy_eV": {"r²SCAN": 402.59, "HSE06": 402.69, "PBEsol": 402.77}, "shifts": [{"from": "free Hf(NEtMe)4's N bonded to 2 C and Hf", "eV": {"r²SCAN": -0.15, "HSE06": -0.11, "PBEsol": -0.16}, "initial-state_part_in_r²SCAN_eV": 0.96, "final-state_part_in_r²SCAN_eV": -1.11}], "in_r²SCAN": {"bader_charge_without_and_with_the_hole_e": [-1.26, -1.2], "species'_gain_of_bader_electrons_with_the_hole": 0.2, "range_of_the_like_atoms'_initial-state_shifts_from_this_one_eV": [0.0, 0.22], "correction_for_the_hole's_images_already_included_eV": 2.79}}, {"line": "C 1s", "atom": "C3", "which_is": "C in Hf(NEtMe)4, bonded to 3 H, N and Hf", "atoms_like_it_with_itself": 1, "bond_lengths_ang": {"H": [1.09, 1.09, 1.1], "N": [1.48], "Hf": [2.65]}, "height_over_the_clean_face's_outermost_heavy_atom_ang": 1.0, "binding_energy_eV": {"r²SCAN": 289.99, "HSE06": 290.02, "PBEsol": 289.94}, "shifts": [{"from": "free Hf(NEtMe)4's C bonded to 3 H and N (the mean of 4 such atoms, at 290.79 eV in r²SCAN, which lie from 290.73 to 290.92)", "eV": {"r²SCAN": -0.8, "HSE06": -0.8, "PBEsol": -0.82}, "initial-state_part_in_r²SCAN_eV": 0.45, "final-state_part_in_r²SCAN_eV": -1.25}], "in_r²SCAN": {"bader_charge_without_and_with_the_hole_e": [0.24, -0.87], "species'_gain_of_bader_electrons_with_the_hole": 0.16, "correction_for_the_hole's_images_already_included_eV": 2.77}}, {"line": "N 1s", "atom": "N4", "which_is": "N in Hf(NEtMe)4, bonded to 2 C and Hf", "atoms_like_it_with_itself": 1, "bond_lengths_ang": {"C": [1.46, 1.46], "Hf": [2.11]}, "height_over_the_clean_face's_outermost_heavy_atom_ang": 3.2, "binding_energy_eV": {"r²SCAN": 402.32, "HSE06": 402.34, "PBEsol": 402.51}, "shifts": [{"from": "free Hf(NEtMe)4's N bonded to 2 C and Hf", "eV": {"r²SCAN": -0.44, "HSE06": -0.48, "PBEsol": -0.44}, "initial-state_part_in_r²SCAN_eV": 0.5, "final-state_part_in_r²SCAN_eV": -0.94}], "in_r²SCAN": {"bader_charge_without_and_with_the_hole_e": [-1.29, -1.2], "species'_gain_of_bader_electrons_with_the_hole": 0.19, "correction_for_the_hole's_images_already_included_eV": 3.02}}, {"line": "N 1s", "atom": "N5", "which_is": "N in Hf(NEtMe)4, bonded to 2 C and Hf", "atoms_like_it_with_itself": 1, "bond_lengths_ang": {"C": [1.46, 1.47], "Hf": [2.17]}, "hydrogen_bonds": ["accepted from O, 1.92 Å from the H"], "height_over_the_clean_face's_outermost_heavy_atom_ang": 1.5, "binding_energy_eV": {"r²SCAN": 402.58, "HSE06": 402.61, "PBEsol": 402.76}, "shifts": [{"from": "free Hf(NEtMe)4's N bonded to 2 C and Hf", "eV": {"r²SCAN": -0.18, "HSE06": -0.21, "PBEsol": -0.18}, "initial-state_part_in_r²SCAN_eV": 0.92, "final-state_part_in_r²SCAN_eV": -1.1}], "in_r²SCAN": {"bader_charge_without_and_with_the_hole_e": [-1.26, -1.19], "species'_gain_of_bader_electrons_with_the_hole": 0.18, "correction_for_the_hole's_images_already_included_eV": 2.85}}, {"line": "C 1s", "atom": "C6", "which_is": "C in Hf(NEtMe)4, bonded to 2 H, N and C", "atoms_like_it_with_itself": 4, "bond_lengths_ang": {"H": [1.08, 1.1], "N": [1.46], "C": [1.53]}, "height_over_the_clean_face's_outermost_heavy_atom_ang": 4.2, "binding_energy_eV": {"r²SCAN": 290.23, "HSE06": 290.25, "PBEsol": 290.26}, "shifts": [{"from": "free Hf(NEtMe)4's C bonded to 2 H, N and C", "eV": {"r²SCAN": -0.59, "HSE06": -0.6, "PBEsol": -0.58}, "initial-state_part_in_r²SCAN_eV": 0.36, "final-state_part_in_r²SCAN_eV": -0.95}], "in_r²SCAN": {"bader_charge_without_and_with_the_hole_e": [0.45, -0.75], "species'_gain_of_bader_electrons_with_the_hole": 0.17, "range_of_the_like_atoms'_initial-state_shifts_from_this_one_eV": [-0.01, 0.41], "correction_for_the_hole's_images_already_included_eV": 3.15}}, {"line": "C 1s", "atom": "C7", "which_is": "C in Hf(NEtMe)4, bonded to 3 H and N", "atoms_like_it_with_itself": 3, "bond_lengths_ang": {"H": [1.08, 1.1, 1.1], "N": [1.46]}, "height_over_the_clean_face's_outermost_heavy_atom_ang": 3.9, "binding_energy_eV": {"r²SCAN": 290.23, "HSE06": 290.24, "PBEsol": 290.22}, "shifts": [{"from": "free Hf(NEtMe)4's C bonded to 3 H and N (the mean of 4 such atoms, at 290.79 eV in r²SCAN, which lie from 290.73 to 290.92)", "eV": {"r²SCAN": -0.56, "HSE06": -0.57, "PBEsol": -0.54}, "initial-state_part_in_r²SCAN_eV": 0.29, "final-state_part_in_r²SCAN_eV": -0.85}], "in_r²SCAN": {"bader_charge_without_and_with_the_hole_e": [0.4, -0.75], "species'_gain_of_bader_electrons_with_the_hole": 0.17, "range_of_the_like_atoms'_initial-state_shifts_from_this_one_eV": [-0.22, 0.08], "correction_for_the_hole's_images_already_included_eV": 3.09}}, {"line": "C 1s", "atom": "C8", "which_is": "C in Hf(NEtMe)4, bonded to 3 H and C", "atoms_like_it_with_itself": 4, "bond_lengths_ang": {"H": [1.09, 1.09, 1.09], "C": [1.52]}, "height_over_the_clean_face's_outermost_heavy_atom_ang": 2.7, "binding_energy_eV": {"r²SCAN": 289.63, "HSE06": 289.65, "PBEsol": 289.62}, "shifts": [{"from": "free Hf(NEtMe)4's C bonded to 3 H and C", "eV": {"r²SCAN": -0.47, "HSE06": -0.46, "PBEsol": -0.49}, "initial-state_part_in_r²SCAN_eV": 0.6, "final-state_part_in_r²SCAN_eV": -1.07}], "in_r²SCAN": {"bader_charge_without_and_with_the_hole_e": [0.01, -1.09], "species'_gain_of_bader_electrons_with_the_hole": 0.15, "range_of_the_like_atoms'_initial-state_shifts_from_this_one_eV": [-0.08, 0.39], "correction_for_the_hole's_images_already_included_eV": 2.94}}, {"line": "Hf 4f7/2", "atom": "Hf9", "which_is": "surface Hf bonded to 6 O, and to N of the species", "atoms_like_it_with_itself": 2, "bond_lengths_ang": {"O": [2.08, 2.12, 2.12, 2.13, 2.18, 2.28], "species N": [2.38]}, "height_over_the_clean_face's_outermost_heavy_atom_ang": -1.7, "binding_energy_eV": {"r²SCAN": 21.27, "HSE06": 21.27, "PBEsol": 20.9}, "shifts": [{"from": "the substrate's own line", "eV": {"r²SCAN": -0.05, "HSE06": -0.03, "PBEsol": -0.07}, "initial-state_part_in_r²SCAN_eV": -0.01, "final-state_part_in_r²SCAN_eV": -0.04}], "in_r²SCAN": {"bader_charge_without_and_with_the_hole_e": [2.65, 2.77], "range_of_the_like_atoms'_initial-state_shifts_from_this_one_eV": [0.0, 0.19], "correction_for_the_hole's_images_already_included_eV": 2.57}}, {"line": "O 1s", "atom": "O10", "which_is": "surface O bonded to 3 Hf, and to Hf of the species", "atoms_like_it_with_itself": 1, "bond_lengths_ang": {"Hf": [2.18, 2.23, 2.32], "species Hf": [2.28]}, "height_over_the_clean_face's_outermost_heavy_atom_ang": -1.1, "binding_energy_eV": {"r²SCAN": 535.1, "HSE06": 535.11, "PBEsol": 535.22}, "shifts": [{"from": "the substrate's own line", "eV": {"r²SCAN": -0.1, "HSE06": -0.08, "PBEsol": -0.13}, "initial-state_part_in_r²SCAN_eV": -0.03, "final-state_part_in_r²SCAN_eV": -0.07}], "in_r²SCAN": {"bader_charge_without_and_with_the_hole_e": [-1.36, -0.83], "correction_for_the_hole's_images_already_included_eV": 2.63}}, {"line": "O 1s", "atom": "O11", "which_is": "surface O bonded to H and Hf, and to Hf of the species", "atoms_like_it_with_itself": 1, "bond_lengths_ang": {"H": [0.96], "Hf": [2.12], "species Hf": [2.15]}, "height_over_the_clean_face's_outermost_heavy_atom_ang": 0.0, "binding_energy_eV": {"r²SCAN": 536.86, "HSE06": 536.85, "PBEsol": 536.85}, "shifts": [{"from": "the substrate's own line", "eV": {"r²SCAN": 1.66, "HSE06": 1.65, "PBEsol": 1.51}, "initial-state_part_in_r²SCAN_eV": 0.77, "final-state_part_in_r²SCAN_eV": 0.89}], "in_r²SCAN": {"bader_charge_without_and_with_the_hole_e": [-1.28, -0.88], "correction_for_the_hole's_images_already_included_eV": 2.71}}], "agreement_of_the_functionals": {"shifts_whose_sign_they_agree_on": 10, "shifts_whose_sign_they_disagree_on": 0, "other_shifts_within_0.1_eV_of_zero_in_one_or_more": 2, "their_mean_span": "0.05 eV, or 10% of the shifts' mean size"}, "clean_face's_top_atoms'_binding_energies_in_r²SCAN_eV": ["O bonded to H and Hf, 0.0 Å deep: 535.96", "Hf bonded to 7 O, 1.9 Å deep: 21.28", "Hf bonded to 7 O, 2.2 Å deep: 21.59", "O bonded to H and 2 Hf, 0.6 Å deep: 536.22", "O bonded to 3 Hf, 1.3 Å deep: 534.75", "O bonded to 3 Hf, 1.2 Å deep: 535.15", "Hf bonded to 6 O, 1.9 Å deep: 21.52", "O bonded to 4 Hf, 2.8 Å deep: 535.51", "O bonded to 3 Hf, 2.0 Å deep: 534.75", "O bonded to 3 Hf, 1.7 Å deep: 535.11", "O bonded to 3 Hf, 3.2 Å deep: 535.19"], "structure": {"about": "In Å, with z along the outward normal. The atoms with lines are numbered, and the rest of the species and the slab's nearest atoms follow.", "cell_ang": [[11.87, 0.0, 0.0], [-4.945, 11.033, 0.0], [0.0, 0.0, 27.0]], "atoms": ["Hf1 0.00 0.00 0.00", "N2 0.98 2.14 -0.25", "C3 2.41 -1.11 -0.10", "N4 0.46 0.03 2.06", "N5 -1.92 -0.94 0.40", "C6 -0.59 0.08 3.08", "C7 1.73 0.18 2.75", "C8 -0.62 3.05 1.53", "Hf9 1.02 -1.90 -2.86", "O10 0.50 0.12 -2.23", "O11 -1.43 1.16 -1.11", "C -0.50 -0.98 4.17", "H -0.38 -1.98 3.74", "H 0.34 -0.81 4.85", "H -1.41 -0.98 4.77", "H -0.57 1.07 3.57", "H -1.56 0.01 2.59", "H 2.55 0.42 2.08", "H 1.67 0.99 3.49", "H 2.01 -0.73 3.30", "C -3.77 0.48 1.44", "C -3.29 -0.43 0.32", "C -1.94 -2.09 1.32", "H -3.20 1.41 1.49", "H -3.72 0.00 2.42", "H -4.82 0.75 1.26", "H -3.98 -1.29 0.28", "H -3.42 0.09 -0.63", "H -2.45 -1.86 2.26", "H -0.93 -2.40 1.57", "H -2.47 -2.94 0.87", "C 0.03 3.21 0.16", "C 2.19 2.44 0.55", "H 0.10 2.97 2.35", "H -1.26 2.17 1.59", "H -1.25 3.93 1.73", "H -0.77 3.31 -0.57", "H 0.56 4.17 0.14", "H 2.94 1.65 0.47", "H 1.95 2.55 1.61", "H 2.67 3.37 0.22", "C 0.29 -4.22 0.24", "C 1.24 -3.05 0.43", "N 1.19 -1.86 -0.48", "H 0.71 -4.99 -0.43", "H -0.70 -3.95 -0.12", "H 0.19 -4.74 1.19", "H 2.26 -3.44 0.37", "H 1.12 -2.67 1.45", "H 3.30 -1.52 -0.57", "H 2.56 -1.14 0.98", "H 2.38 -0.06 -0.44", "H -2.14 1.69 -0.74", "H -2.48 -1.93 -1.15", "O -0.25 -3.48 -2.39", "O 1.06 -2.12 -4.97", "O 2.15 -3.68 -3.01", "Hf -1.47 0.62 -3.15", "H 3.88 2.08 -1.38", "O 3.06 -1.30 -2.89", "O 3.35 1.35 -1.79", "O -1.02 -1.37 -3.72", "O -3.41 0.06 -2.92", "O 0.45 4.06 -2.38", "Hf 1.51 2.18 -2.57", "O 3.97 -3.80 -1.16", "O 4.62 3.72 -1.12", "Hf 0.88 -5.28 -2.84", "O -3.02 -2.43 -1.80", "O 2.59 -6.08 -1.79", "H 3.12 -5.34 -1.40", "O -2.61 2.46 -3.11", "O -0.20 2.14 -3.90", "H 4.82 -3.87 -0.72", "O -5.80 0.27 -2.32", "H 5.46 3.69 -0.66"]}, "run_times": ["the ground state of a slab in VASP, in PBEsol and then r²SCAN and then HSE06, with its answer to a field (175 atoms): 5,734 s on 16 vCPUs (AMD EPYC).", "a core hole of a slab in VASP, in PBEsol and then r²SCAN and then HSE06, 11 runs (175 atoms): 2,223 to 3,533 s each on 16 vCPUs (AMD EPYC, Intel Xeon)."]}